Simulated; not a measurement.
{"series": "A molecule breaks one of a surface atom's bonds (the etchant: H₂O; the proton's relay: H₂O; the surface: amorphous SiO₂ with 1.4 free OH per nm²; the site: 2; the atom's end groups at first: (OH); the kind of bond: one to the solid; the earlier steps' gas: H₂O)", "what_changes": "the number of earlier steps on that atom", "about": "These values are gathered from the members' own records, and the series may have further members that aren't given here. A pair of members is compared in the methods that have both. The methods disagree on it if two put it in opposite orders, each by more than any stated margin, and it's otherwise too close to tell if one is within that margin. Signs are counted likewise. A percentage is null where the mean size is within the margin. Agreement between methods doesn't show that they're right.", "quantities": [{"quantity": "the barrier from the lowest earlier minimum on the surface to the saddle, in eV", "methods_and_checks": ["Plane-wave PAW DFT on slabs in VASP 6.6.1, with no zero-point terms. A learned potential proposed the structures, r²SCAN+rVV10 converged them, and any other method is a single point on those. Where 17 saddles from the same search were set against experiments, mostly for small molecules on silicon and metals, r²SCAN+rVV10's energy from the gas was off by 0.38 eV on average (70% of their mean size), and too low in 16. Against seven measured activation energies of eliminations from silanes, halodisilanes and germanes in the gas, r²SCAN+rVV10 with zero-point terms was off by 0.18 eV on average (8%), and missed our mark on the changes between like reactions (0.28 eV off, or about 100% of their mean size). On those molecules ωB97M-V (7%) and CCSD(T) (5%) met our marks. The highest step of one atom's removal didn't predict the measured activation energies of eight whole etches of Si and SiO₂, and missed our mark. Three of those, all by halogens or their atoms, had a stage for which no path to a stable product was found, and the other five were off by 0.8 eV on average (about 80%). These checks, and any counts of repeated searches, are from calculations in our DFT code, another code. The quickest 26 of 28 steps that were searched afresh in both codes had the same sort of outcome, though in one a search found only a part of the path. Their r²SCAN+rVV10 barriers and other energies differed by a mean 0.018 eV (under 2%), and by at most 0.05 eV but for two reaction energies (0.13 and 0.28 eV), whose searches probably found different products. The other 2 weren't compared. RPBE has no dispersion term, so can put a state that dispersion binds, as it does a large adsorbed molecule, far too high. The methods' agreement is therefore also counted without it. A value “on a cluster” is a hybrid's on the slab, corrected to the named method on a cluster that is cut from it, and so isn't independent of that hybrid's."], "members": [{"member": "0, (*O)₃Si(OH), bond to *O (a back bond)", "note": "Its own record lists a doubt. Its adsorbed state has a molecule bonded to another atom than the reacting one, and a rise from there includes any release of that. ", "r²SCAN+rVV10": 1.51, "HSE06-D3(BJ)": 1.57, "rev-vdW-DF2": 1.49, "RPBE": 1.75, "ωB97M-V on a cluster": 1.51}, {"member": "1, (*O)₂Si(OH)₂, bond to *O (a back bond)", "note": "Its own record lists a doubt. Its adsorbed state has a molecule bonded to another atom than the reacting one, and a rise from there includes any release of that. ", "r²SCAN+rVV10": 0.96, "HSE06-D3(BJ)": 0.99, "rev-vdW-DF2": 0.81, "RPBE": 0.7, "ωB97M-V on a cluster": 0.92}, {"member": "2, (*O)Si(OH)₃, bond to *O (a back bond)", "note": "Its own record lists a doubt. Its adsorbed state has a molecule bonded to another atom than the reacting one, and a rise from there includes any release of that. ", "r²SCAN+rVV10": 2.29, "HSE06-D3(BJ)": 2.32, "rev-vdW-DF2": 2.1, "RPBE": 2.05, "ωB97M-V on a cluster": 2.33}], "agreement": {"margin": 0.03, "all methods but RPBE and ωB97M-V on a cluster": {"on_each_member's_sign": {"agree": 3, "disagree": 0}, "on_each_pair's_order": {"agree": 3, "disagree": 0}}, "all methods": {"on_each_member's_sign": {"agree": 3, "disagree": 0}, "on_each_pair's_order": {"agree": 3, "disagree": 0}}, "HSE06-D3(BJ) against r²SCAN+rVV10": {"on_each_member's_sign": {"agree": 3, "disagree": 0}, "on_each_pair's_order": {"agree": 3, "disagree": 0}, "mean_difference": 0.04, "mean_absolute_difference_as_percent_of_the_mean_size": 2.5, "mean_absolute_difference_in_changes_between_members_as_percent_of_their_mean_size": 2.3}, "rev-vdW-DF2 against r²SCAN+rVV10": {"on_each_member's_sign": {"agree": 3, "disagree": 0}, "on_each_pair's_order": {"agree": 3, "disagree": 0}, "mean_difference": -0.12, "mean_absolute_difference_as_percent_of_the_mean_size": 7.6, "mean_absolute_difference_in_changes_between_members_as_percent_of_their_mean_size": 12.8}, "RPBE against r²SCAN+rVV10": {"on_each_member's_sign": {"agree": 3, "disagree": 0}, "on_each_pair's_order": {"agree": 3, "disagree": 0}, "mean_difference": -0.0867, "mean_absolute_difference_as_percent_of_the_mean_size": 15.5, "mean_absolute_difference_in_changes_between_members_as_percent_of_their_mean_size": 37.6}, "ωB97M-V on a cluster against r²SCAN+rVV10": {"on_each_member's_sign": {"agree": 3, "disagree": 0}, "on_each_pair's_order": {"agree": 3, "disagree": 0}, "mean_difference": 0.0, "mean_absolute_difference_as_percent_of_the_mean_size": 1.7, "mean_absolute_difference_in_changes_between_members_as_percent_of_their_mean_size": 6.0}}}, {"quantity": "the largest rise on the whole way from the reactants to the products, any desorption included, in eV", "methods_and_checks": ["Plane-wave PAW DFT on slabs in VASP 6.6.1, with no zero-point terms. A learned potential proposed the structures, r²SCAN+rVV10 converged them, and any other method is a single point on those. Where 17 saddles from the same search were set against experiments, mostly for small molecules on silicon and metals, r²SCAN+rVV10's energy from the gas was off by 0.38 eV on average (70% of their mean size), and too low in 16. Against seven measured activation energies of eliminations from silanes, halodisilanes and germanes in the gas, r²SCAN+rVV10 with zero-point terms was off by 0.18 eV on average (8%), and missed our mark on the changes between like reactions (0.28 eV off, or about 100% of their mean size). On those molecules ωB97M-V (7%) and CCSD(T) (5%) met our marks. The highest step of one atom's removal didn't predict the measured activation energies of eight whole etches of Si and SiO₂, and missed our mark. Three of those, all by halogens or their atoms, had a stage for which no path to a stable product was found, and the other five were off by 0.8 eV on average (about 80%). These checks, and any counts of repeated searches, are from calculations in our DFT code, another code. The quickest 26 of 28 steps that were searched afresh in both codes had the same sort of outcome, though in one a search found only a part of the path. Their r²SCAN+rVV10 barriers and other energies differed by a mean 0.018 eV (under 2%), and by at most 0.05 eV but for two reaction energies (0.13 and 0.28 eV), whose searches probably found different products. The other 2 weren't compared. RPBE has no dispersion term, so can put a state that dispersion binds, as it does a large adsorbed molecule, far too high. The methods' agreement is therefore also counted without it. A value “on a cluster” is a hybrid's on the slab, corrected to the named method on a cluster that is cut from it, and so isn't independent of that hybrid's."], "members": [{"member": "0, (*O)₃Si(OH), bond to *O (a back bond)", "note": "Its own record lists a doubt. Its adsorbed state has a molecule bonded to another atom than the reacting one, and a rise from there includes any release of that. ", "r²SCAN+rVV10": 1.51, "HSE06-D3(BJ)": 1.57, "rev-vdW-DF2": 1.49, "RPBE": 1.75, "ωB97M-V on a cluster": 1.51}, {"member": "1, (*O)₂Si(OH)₂, bond to *O (a back bond)", "note": "Its own record lists a doubt. Its adsorbed state has a molecule bonded to another atom than the reacting one, and a rise from there includes any release of that. It includes the relay's own desorption. In r²SCAN+rVV10 its surface after the step lies 0.21 eV above the lowest product found, so a better way to the gas may need up to that much less.", "r²SCAN+rVV10": 1.19, "HSE06-D3(BJ)": 1.13, "rev-vdW-DF2": 1.02, "RPBE": 0.7, "ωB97M-V on a cluster": 1.07}, {"member": "2, (*O)Si(OH)₃, bond to *O (a back bond)", "note": "Its own record lists a doubt. Its adsorbed state has a molecule bonded to another atom than the reacting one, and a rise from there includes any release of that. It includes the relay's own desorption.", "r²SCAN+rVV10": 3.3, "HSE06-D3(BJ)": 3.18, "rev-vdW-DF2": 3.03, "RPBE": 2.05, "ωB97M-V on a cluster": 3.15}], "agreement": {"margin": 0.03, "all methods but RPBE and ωB97M-V on a cluster": {"on_each_member's_sign": {"agree": 3, "disagree": 0}, "on_each_pair's_order": {"agree": 3, "disagree": 0}}, "all methods": {"on_each_member's_sign": {"agree": 3, "disagree": 0}, "on_each_pair's_order": {"agree": 3, "disagree": 0}}, "HSE06-D3(BJ) against r²SCAN+rVV10": {"on_each_member's_sign": {"agree": 3, "disagree": 0}, "on_each_pair's_order": {"agree": 3, "disagree": 0}, "mean_difference": -0.04, "mean_absolute_difference_as_percent_of_the_mean_size": 4.0, "mean_absolute_difference_in_changes_between_members_as_percent_of_their_mean_size": 8.5}, "rev-vdW-DF2 against r²SCAN+rVV10": {"on_each_member's_sign": {"agree": 3, "disagree": 0}, "on_each_pair's_order": {"agree": 3, "disagree": 0}, "mean_difference": -0.153, "mean_absolute_difference_as_percent_of_the_mean_size": 7.7, "mean_absolute_difference_in_changes_between_members_as_percent_of_their_mean_size": 11.8}, "RPBE against r²SCAN+rVV10": {"on_each_member's_sign": {"agree": 3, "disagree": 0}, "on_each_pair's_order": {"agree": 3, "disagree": 0}, "mean_difference": -0.5, "mean_absolute_difference_as_percent_of_the_mean_size": 33.0, "mean_absolute_difference_in_changes_between_members_as_percent_of_their_mean_size": 70.6}, "ωB97M-V on a cluster against r²SCAN+rVV10": {"on_each_member's_sign": {"agree": 3, "disagree": 0}, "on_each_pair's_order": {"agree": 3, "disagree": 0}, "mean_difference": -0.09, "mean_absolute_difference_as_percent_of_the_mean_size": 4.5, "mean_absolute_difference_in_changes_between_members_as_percent_of_their_mean_size": 7.1}}}, {"quantity": "the saddle's energy from the gas, in eV", "methods_and_checks": ["Plane-wave PAW DFT on slabs in VASP 6.6.1, with no zero-point terms. A learned potential proposed the structures, r²SCAN+rVV10 converged them, and any other method is a single point on those. Where 17 saddles from the same search were set against experiments, mostly for small molecules on silicon and metals, r²SCAN+rVV10's energy from the gas was off by 0.38 eV on average (70% of their mean size), and too low in 16. Against seven measured activation energies of eliminations from silanes, halodisilanes and germanes in the gas, r²SCAN+rVV10 with zero-point terms was off by 0.18 eV on average (8%), and missed our mark on the changes between like reactions (0.28 eV off, or about 100% of their mean size). On those molecules ωB97M-V (7%) and CCSD(T) (5%) met our marks. The highest step of one atom's removal didn't predict the measured activation energies of eight whole etches of Si and SiO₂, and missed our mark. Three of those, all by halogens or their atoms, had a stage for which no path to a stable product was found, and the other five were off by 0.8 eV on average (about 80%). These checks, and any counts of repeated searches, are from calculations in our DFT code, another code. The quickest 26 of 28 steps that were searched afresh in both codes had the same sort of outcome, though in one a search found only a part of the path. Their r²SCAN+rVV10 barriers and other energies differed by a mean 0.018 eV (under 2%), and by at most 0.05 eV but for two reaction energies (0.13 and 0.28 eV), whose searches probably found different products. The other 2 weren't compared. RPBE has no dispersion term, so can put a state that dispersion binds, as it does a large adsorbed molecule, far too high. The methods' agreement is therefore also counted without it. A value “on a cluster” is a hybrid's on the slab, corrected to the named method on a cluster that is cut from it, and so isn't independent of that hybrid's."], "members": [{"member": "0, (*O)₃Si(OH), bond to *O (a back bond)", "note": "Its own record lists a doubt. Its adsorbed state has a molecule bonded to another atom than the reacting one, and a rise from there includes any release of that. ", "r²SCAN+rVV10": -0.49, "HSE06-D3(BJ)": -0.29, "rev-vdW-DF2": -0.3, "RPBE": 0.81, "ωB97M-V on a cluster": -0.3}, {"member": "1, (*O)₂Si(OH)₂, bond to *O (a back bond)", "note": "Its own record lists a doubt. Its adsorbed state has a molecule bonded to another atom than the reacting one, and a rise from there includes any release of that. ", "r²SCAN+rVV10": -0.45, "HSE06-D3(BJ)": -0.3, "rev-vdW-DF2": -0.36, "RPBE": 0.63, "ωB97M-V on a cluster": -0.28}, {"member": "2, (*O)Si(OH)₃, bond to *O (a back bond)", "note": "Its own record lists a doubt. Its adsorbed state has a molecule bonded to another atom than the reacting one, and a rise from there includes any release of that. ", "r²SCAN+rVV10": -0.14, "HSE06-D3(BJ)": 0.08, "rev-vdW-DF2": -0.08, "RPBE": 0.84, "ωB97M-V on a cluster": 0.1}], "agreement": {"margin": 0.03, "all methods but RPBE and ωB97M-V on a cluster": {"on_each_member's_sign": {"agree": 2, "disagree": 1}, "on_each_pair's_order": {"agree": 2, "disagree": 1}}, "all methods": {"on_each_member's_sign": {"agree": 0, "disagree": 3}, "on_each_pair's_order": {"agree": 1, "disagree": 1, "too_close_to_tell": 1}}, "HSE06-D3(BJ) against r²SCAN+rVV10": {"on_each_member's_sign": {"agree": 2, "disagree": 1}, "on_each_pair's_order": {"agree": 2, "disagree": 0, "too_close_to_tell": 1}, "mean_difference": 0.19, "mean_absolute_difference_as_percent_of_the_mean_size": 52.8, "mean_absolute_difference_in_changes_between_members_as_percent_of_their_mean_size": 20.0}, "rev-vdW-DF2 against r²SCAN+rVV10": {"on_each_member's_sign": {"agree": 3, "disagree": 0}, "on_each_pair's_order": {"agree": 2, "disagree": 1}, "mean_difference": 0.113, "mean_absolute_difference_as_percent_of_the_mean_size": 31.5, "mean_absolute_difference_in_changes_between_members_as_percent_of_their_mean_size": 37.1}, "RPBE against r²SCAN+rVV10": {"on_each_member's_sign": {"agree": 0, "disagree": 3}, "on_each_pair's_order": {"agree": 1, "disagree": 1, "too_close_to_tell": 1}, "mean_difference": 1.12, "mean_absolute_difference_as_percent_of_the_mean_size": 311.1, "mean_absolute_difference_in_changes_between_members_as_percent_of_their_mean_size": 91.4}, "ωB97M-V on a cluster against r²SCAN+rVV10": {"on_each_member's_sign": {"agree": 2, "disagree": 1}, "on_each_pair's_order": {"agree": 2, "disagree": 0, "too_close_to_tell": 1}, "mean_difference": 0.2, "mean_absolute_difference_as_percent_of_the_mean_size": 55.6, "mean_absolute_difference_in_changes_between_members_as_percent_of_their_mean_size": 20.0}}}, {"quantity": "the adsorption energy, in eV", "methods_and_checks": ["Plane-wave PAW DFT on slabs in VASP 6.6.1, with no zero-point terms. A learned potential proposed the structures, r²SCAN+rVV10 converged them, and any other method is a single point on those. Where 17 saddles from the same search were set against experiments, mostly for small molecules on silicon and metals, r²SCAN+rVV10's energy from the gas was off by 0.38 eV on average (70% of their mean size), and too low in 16. Against seven measured activation energies of eliminations from silanes, halodisilanes and germanes in the gas, r²SCAN+rVV10 with zero-point terms was off by 0.18 eV on average (8%), and missed our mark on the changes between like reactions (0.28 eV off, or about 100% of their mean size). On those molecules ωB97M-V (7%) and CCSD(T) (5%) met our marks. The highest step of one atom's removal didn't predict the measured activation energies of eight whole etches of Si and SiO₂, and missed our mark. Three of those, all by halogens or their atoms, had a stage for which no path to a stable product was found, and the other five were off by 0.8 eV on average (about 80%). These checks, and any counts of repeated searches, are from calculations in our DFT code, another code. The quickest 26 of 28 steps that were searched afresh in both codes had the same sort of outcome, though in one a search found only a part of the path. Their r²SCAN+rVV10 barriers and other energies differed by a mean 0.018 eV (under 2%), and by at most 0.05 eV but for two reaction energies (0.13 and 0.28 eV), whose searches probably found different products. The other 2 weren't compared. RPBE has no dispersion term, so can put a state that dispersion binds, as it does a large adsorbed molecule, far too high. The methods' agreement is therefore also counted without it. A value “on a cluster” is a hybrid's on the slab, corrected to the named method on a cluster that is cut from it, and so isn't independent of that hybrid's."], "members": [{"member": "0, (*O)₃Si(OH), bond to *O (a back bond)", "note": "Its own record lists a doubt. Its adsorbed state has a molecule bonded to another atom than the reacting one, and a rise from there includes any release of that. ", "r²SCAN+rVV10": -2.0, "HSE06-D3(BJ)": -1.86, "rev-vdW-DF2": -1.8, "RPBE": -0.94, "ωB97M-V on a cluster": -1.82}, {"member": "1, (*O)₂Si(OH)₂, bond to *O (a back bond)", "note": "Its own record lists a doubt. Its adsorbed state has a molecule bonded to another atom than the reacting one, and a rise from there includes any release of that. ", "r²SCAN+rVV10": -1.4, "HSE06-D3(BJ)": -1.29, "rev-vdW-DF2": -1.17, "RPBE": -0.07, "ωB97M-V on a cluster": -1.2}, {"member": "2, (*O)Si(OH)₃, bond to *O (a back bond)", "note": "Its own record lists a doubt. Its adsorbed state has a molecule bonded to another atom than the reacting one, and a rise from there includes any release of that. ", "r²SCAN+rVV10": -2.42, "HSE06-D3(BJ)": -2.25, "rev-vdW-DF2": -2.18, "RPBE": -1.21, "ωB97M-V on a cluster": -2.23}], "agreement": {"margin": 0.03, "all methods but RPBE and ωB97M-V on a cluster": {"on_each_member's_sign": {"agree": 3, "disagree": 0}, "on_each_pair's_order": {"agree": 3, "disagree": 0}}, "all methods": {"on_each_member's_sign": {"agree": 3, "disagree": 0}, "on_each_pair's_order": {"agree": 3, "disagree": 0}}, "HSE06-D3(BJ) against r²SCAN+rVV10": {"on_each_member's_sign": {"agree": 3, "disagree": 0}, "on_each_pair's_order": {"agree": 3, "disagree": 0}, "mean_difference": 0.14, "mean_absolute_difference_as_percent_of_the_mean_size": 7.2, "mean_absolute_difference_in_changes_between_members_as_percent_of_their_mean_size": 5.9}, "rev-vdW-DF2 against r²SCAN+rVV10": {"on_each_member's_sign": {"agree": 3, "disagree": 0}, "on_each_pair's_order": {"agree": 3, "disagree": 0}, "mean_difference": 0.223, "mean_absolute_difference_as_percent_of_the_mean_size": 11.5, "mean_absolute_difference_in_changes_between_members_as_percent_of_their_mean_size": 3.9}, "RPBE against r²SCAN+rVV10": {"on_each_member's_sign": {"agree": 3, "disagree": 0}, "on_each_pair's_order": {"agree": 3, "disagree": 0}, "mean_difference": 1.2, "mean_absolute_difference_as_percent_of_the_mean_size": 61.9, "mean_absolute_difference_in_changes_between_members_as_percent_of_their_mean_size": 26.5}, "ωB97M-V on a cluster against r²SCAN+rVV10": {"on_each_member's_sign": {"agree": 3, "disagree": 0}, "on_each_pair's_order": {"agree": 3, "disagree": 0}, "mean_difference": 0.19, "mean_absolute_difference_as_percent_of_the_mean_size": 9.8, "mean_absolute_difference_in_changes_between_members_as_percent_of_their_mean_size": 2.0}}}, {"quantity": "the reaction energy, in eV", "methods_and_checks": ["Plane-wave PAW DFT on slabs in VASP 6.6.1, with no zero-point terms. A learned potential proposed the structures, r²SCAN+rVV10 converged them, and any other method is a single point on those. Where 17 saddles from the same search were set against experiments, mostly for small molecules on silicon and metals, r²SCAN+rVV10's energy from the gas was off by 0.38 eV on average (70% of their mean size), and too low in 16. Against seven measured activation energies of eliminations from silanes, halodisilanes and germanes in the gas, r²SCAN+rVV10 with zero-point terms was off by 0.18 eV on average (8%), and missed our mark on the changes between like reactions (0.28 eV off, or about 100% of their mean size). On those molecules ωB97M-V (7%) and CCSD(T) (5%) met our marks. The highest step of one atom's removal didn't predict the measured activation energies of eight whole etches of Si and SiO₂, and missed our mark. Three of those, all by halogens or their atoms, had a stage for which no path to a stable product was found, and the other five were off by 0.8 eV on average (about 80%). These checks, and any counts of repeated searches, are from calculations in our DFT code, another code. The quickest 26 of 28 steps that were searched afresh in both codes had the same sort of outcome, though in one a search found only a part of the path. Their r²SCAN+rVV10 barriers and other energies differed by a mean 0.018 eV (under 2%), and by at most 0.05 eV but for two reaction energies (0.13 and 0.28 eV), whose searches probably found different products. The other 2 weren't compared. RPBE has no dispersion term, so can put a state that dispersion binds, as it does a large adsorbed molecule, far too high. The methods' agreement is therefore also counted without it. A value “on a cluster” is a hybrid's on the slab, corrected to the named method on a cluster that is cut from it, and so isn't independent of that hybrid's."], "members": [{"member": "0, (*O)₃Si(OH), bond to *O (a back bond)", "note": "Its own record lists a doubt. Its adsorbed state has a molecule bonded to another atom than the reacting one, and a rise from there includes any release of that. ", "r²SCAN+rVV10": -2.0, "HSE06-D3(BJ)": -1.92, "rev-vdW-DF2": -1.7, "RPBE": -1.23, "ωB97M-V on a cluster": -1.91}, {"member": "1, (*O)₂Si(OH)₂, bond to *O (a back bond)", "note": "Its own record lists a doubt. Its adsorbed state has a molecule bonded to another atom than the reacting one, and a rise from there includes any release of that. It's to the lowest product found, which is at another bond or site than the path. The path's own is -0.21 eV in r²SCAN+rVV10.", "r²SCAN+rVV10": -0.42, "HSE06-D3(BJ)": -0.42, "rev-vdW-DF2": -0.46, "RPBE": -0.4}, {"member": "2, (*O)Si(OH)₃, bond to *O (a back bond)", "note": "Its own record lists a doubt. Its adsorbed state has a molecule bonded to another atom than the reacting one, and a rise from there includes any release of that. It's to the lowest product found. The path's own is +0.88 eV in r²SCAN+rVV10.", "r²SCAN+rVV10": 0.76, "HSE06-D3(BJ)": 0.79, "rev-vdW-DF2": 0.72, "RPBE": 0.17}], "agreement": {"margin": 0.03, "all methods but RPBE and ωB97M-V on a cluster": {"on_each_member's_sign": {"agree": 3, "disagree": 0}, "on_each_pair's_order": {"agree": 3, "disagree": 0}}, "all methods": {"on_each_member's_sign": {"agree": 3, "disagree": 0}, "on_each_pair's_order": {"agree": 3, "disagree": 0}}, "HSE06-D3(BJ) against r²SCAN+rVV10": {"on_each_member's_sign": {"agree": 3, "disagree": 0}, "on_each_pair's_order": {"agree": 3, "disagree": 0}, "mean_difference": 0.0367, "mean_absolute_difference_as_percent_of_the_mean_size": 3.5, "mean_absolute_difference_in_changes_between_members_as_percent_of_their_mean_size": 2.9}, "rev-vdW-DF2 against r²SCAN+rVV10": {"on_each_member's_sign": {"agree": 3, "disagree": 0}, "on_each_pair's_order": {"agree": 3, "disagree": 0}, "mean_difference": 0.0733, "mean_absolute_difference_as_percent_of_the_mean_size": 11.9, "mean_absolute_difference_in_changes_between_members_as_percent_of_their_mean_size": 12.3}, "RPBE against r²SCAN+rVV10": {"on_each_member's_sign": {"agree": 3, "disagree": 0}, "on_each_pair's_order": {"agree": 3, "disagree": 0}, "mean_difference": 0.0667, "mean_absolute_difference_as_percent_of_the_mean_size": 43.4, "mean_absolute_difference_in_changes_between_members_as_percent_of_their_mean_size": 49.3}}}]}